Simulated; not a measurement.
{"formula": "NaTl2Sc3F12", "space_group": "R-3m", "property": "effective masses", "method": {"name": "r²SCAN without spin–orbit coupling or phonons, as the bare bands' conductivity masses, averaged over each edge's carriers at 300 K", "program": "The DFT code and BoltzTraP2 26.3.1"}, "notes": ["A carrier's mass is the harmonic mean over directions.", "The distance to the next band is the least at one k-point, among the states within 0.1 eV of the edge.", "Spin–orbit coupling on its heavy atoms can change the masses markedly.", "Coordinates of k are in the reciprocal axes of the conventional cell.", "The remaining notes are on the crystal's structure and ground state.", "The gap of a halide in r²SCAN is typically 25 to 35% too narrow, by our tests.", "With spin–orbit coupling a gap in r²SCAN is usually too narrow, so it needn't be nearer the real one than the gap without."], "caution": "Some of these results are doubtful; see the notes after them.", "values": {"electron_mass_mₑ": 1.2, "electron_masses_by_direction_mₑ": {"in the ab plane": 2.1, "along c": 0.62}, "electron_density_of_states_mass_mₑ": 1.3, "effective_density_of_conduction_states_at_300_K_per_cm3": 3.9e+19, "conduction_bottom_at": "zone-boundary point k = (0, 0, 1.5)", "distance_to_the_next_conduction_band_eV": 0.33, "hole_mass_mₑ": 9.8, "hole_masses_by_direction_mₑ": {"in the ab plane": 18, "along c": 5.2}, "hole_density_of_states_mass_mₑ": 10, "effective_density_of_valence_states_at_300_K_per_cm3": 8.2e+20, "valence_top_at": "Γ", "distance_to_the_next_valence_band_eV": 0.02}, "structure": {"cell": {"a": 7.785, "c": 17.9}, "sites": [["Na", "3a", 0, 0, 0], ["Tl", "6c", 0, 0, 0.3584], ["Sc", "9d", 0.5, 0, 0.5], ["F", "18h", 0.123, 0.877, 0.165], ["F", "18h", 0.1651, 0.8349, 0.7227]], "relaxed_in": "r²SCAN", "starting_structure": "a calculated one from the Alexandria database"}, "ground_state": {"method": "r²SCAN", "program": "dft", "energy_above_hull_meV_per_atom": 47, "magnetic_order": "none"}, "notes_on_the_results": {"on_the_method": {"known_error": "We have no test on bands as narrow as its holes', whose masses depend strongly on the functional, and whose real carriers often hop as small polarons."}}, "run_times": {"this_property": ["r²SCAN single point with band energies, 2 runs (18 atoms, 3×3×3 k-mesh): 13 s (bands at 31 k-points) and 19 s (bands at 34 k-points) on 4 vCPUs (Intel Xeon).", "r²SCAN single point with band energies, 3 runs (18 atoms, 3×3×3 k-mesh): from 15 s (bands at 119 k-points) to 25 s (bands at 320 k-points) on 16 vCPUs (Intel Xeon), summing to 62 s.", "BoltzTraP2, band interpolation and Boltzmann transport (18 atoms, 5 bands, 144 irreducible k-points): 5 s on 4 vCPUs (Intel Xeon).", "Together these used 19 vCPU-minutes."]}}